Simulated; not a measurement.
{"material": "monolayer α-In₂Se₃ (octahedral In down) on Pb(110)", "family": "contacts to monolayer semiconductors", "design": {"channel": "octa-down-In2Se3", "contact": "Pb", "face": "(110)"}, "system": "monolayer α-In₂Se₃ (octahedral In down) on Pb(110)", "channel": "α-In₂Se₃ (octahedral In down)", "contact": "Pb", "contact_structure": "fcc", "contact_face": "(110)", "method": "One unstrained sheet on a slab of the contact, relaxed in r²SCAN+rVV10 by our DFT code, with 0.1 eV of Gaussian smearing, from a structure that the learned potential PET-MAD had chosen and relaxed. The free sheet's HSE06 band edges, with spin–orbit shifts from r²SCAN in VASP, are placed by the electrostatic potential at the sheet's innermost atoms. The values are the cells' weighted mean.", "check_against_measurements": {"summary": "Against published spectra of 18 monolayers on clean conductors (such as those of Bruix et al.), hole barriers were 0.20 eV off (root mean square, and 0.64 at worst), and the change from one channel to another 0.13 eV off, while three monolayer transistors' electron barriers (Xing et al. and Liu et al.) were 0.16 to 0.63 eV under the calculated ones. The change from one contact to another is much less sure: in those spectra it was 0.23 eV off, no better than predicting no change (0.20), and in devices, mostly of thicker flakes that were calculated as one sheet, it was 0.34 eV off against 0.42, a gain that rests on one laboratory's series, with only 5 of 14 large calculated changes measured at half their size or more. One more measured contact gave no result, as its relaxation didn't settle. A later comparison, with one spectrum each of MoSSe, WSSe, PtTe₂, phosphorene, arsenene and PbI₂ (such as that of Sakano et al.), was worse: their hole barriers were 0.38 eV off (0.73 for phosphorene), and a change of channel 0.41 eV, against 0.73 for predicting none. Beyond those, only the dichalcogenides of Mo and W, PtSe₂, InSe and GaSe were compared. The other properties, the metallic compounds and most of the other contacts weren't.", "properties": {"electron barrier": {"bar": "missed, with an error of 0.23 eV in a change of contact in spectra, against 0.20 for predicting no change, though it met the bar in devices and, over all the spectra, for a change of channel", "least_change_taken_as_resolved": "0.45 eV"}, "hole barrier": {"bar": "missed, with an error of 0.23 eV in a change of contact in spectra, against 0.20 for predicting no change, though it met the bar in devices and, over all the spectra, for a change of channel", "least_change_taken_as_resolved": "0.45 eV"}}, "failed": {"a barrier's change between two contacts, against spectra": "an error in a change of 0.23 eV, against a bar of 0.40 and 0.20 for predicting no change, though it beat that against devices"}}, "limits": "This is an ideal, clean and static contact to an undoped sheet, unlike a metal that is evaporated straight onto one. The free sheet's edges are moved rigidly, which leaves out the contact's screening of the gap and the mixing of their states. Barriers read from transistors can be far lower. Only pure Fe, Co and Ni have spin, and no charge density wave is looked for, though a contact's free top layer can relax into one. The sheet can shift one thin slab's work function by up to about 0.3 eV.", "notes": ["its edges are moved with the potential at its middle, so once carriers enter a band that lies on one side, the barriers can be off by about 0.3 eV"], "caution": "Some of these results are doubtful; see the notes after them.", "definitions": "The electron barrier is the sheet's conduction edge less the Fermi level, and the hole barrier the Fermi level less its valence edge. The spacing is between the two facing planes of atoms. The work of separation parts the two without letting either relax.", "free_sheet": {"structure": "α", "lattice_A": [4.028, 4.028], "ionisation_energy_eV": 6.893, "electron_affinity_eV": 5.355}, "values": {"electron_barrier_eV": -0.488, "hole_barrier_eV": 2.026, "work_function_of_slab_underside_eV": 3.807, "vacuum_level_change_on_adding_sheet_eV": 0.037, "rigid_work_of_separation_J_per_m2": 0.541, "spacing_between_outer_planes_A": 2.742}, "cells": [{"contact_thickness": "5 planes", "contact_strains": [0.0163, -0.0042], "area_A2": 70.25, "weight": 0.5, "values": {"electron_barrier_eV": -0.524, "hole_barrier_eV": 2.061, "work_function_of_slab_underside_eV": 3.841, "vacuum_level_change_on_adding_sheet_eV": -0.033, "rigid_work_of_separation_J_per_m2": 0.501, "spacing_between_outer_planes_A": 2.885}, "largest_force_eV_per_A": 0.037, "structure_from_learned_potential": {"cell_A": [[0.0, 6.976, 0.0], [-10.07, -3.488, 0.0], [0.0, 0.0, 30.169]], "symbols": ["Se", "In", "Se", "In", "Se", "Se", "In", "Se", "In", "Se", "Se", "In", "Se", "In", "Se", "Se", "In", "Se", "In", "Se", "Se", "In", "Se", "In", "Se", "Pb", "Pb", "Pb", "Pb", "Pb", "Pb", "Pb", "Pb", "Pb", "Pb", "Pb", "Pb", "Pb", "Pb", "Pb", "Pb", "Pb", "Pb", "Pb", "Pb"], "positions_A": [[-14.585, 3.896, 23.153], [-14.582, 6.228, 21.948], [-14.608, 6.299, 19.404], [-12.582, 5.195, 17.81], [-14.578, 3.976, 16.446], [-10.553, 3.896, 23.152], [-10.559, 6.228, 21.948], [-10.551, 6.3, 19.404], [-8.536, 5.152, 17.766], [-10.584, 3.977, 16.446], [-12.569, 7.392, 23.169], [-12.571, 9.71, 21.929], [-12.579, 9.778, 19.393], [-10.587, 8.597, 17.754], [-12.581, 7.45, 16.32], [-6.532, 3.905, 23.154], [-6.532, 6.226, 21.921], [-6.529, 6.29, 19.379], [-4.507, 5.108, 17.757], [-6.536, 3.969, 16.352], [-8.537, 7.394, 23.153], [-8.54, 9.714, 21.92], [-8.56, 9.777, 19.379], [-6.559, 8.64, 17.762], [-8.557, 7.455, 16.351], [-0.009, 0.1, 13.527], [-5.03, 0.107, 13.529], [0.013, 3.605, 13.623], [-5.055, 3.612, 13.621], [-7.554, 1.771, 11.935], [-2.521, 5.256, 11.885], [-7.557, -1.718, 11.933], [-2.518, 1.76, 11.964], [-5.035, 0.0, 10.234], [0.0, 3.488, 10.234], [-5.035, 3.488, 10.234], [0.0, 0.0, 10.234], [-2.517, 5.232, 8.45], [-7.552, -1.744, 8.45], [-2.517, 1.744, 8.45], [-7.552, 1.744, 8.45], [0.0, 3.488, 7.0], [-5.035, 3.488, 7.0], [0.0, 0.0, 7.0], [-5.035, 0.0, 7.0]]}, "structure_after_dft": {"cell_A": [[0.0, 6.976, 0.0], [-10.07, -3.488, 0.0], [0.0, 0.0, 30.169]], "symbols": ["Se", "In", "Se", "In", "Se", "Se", "In", "Se", "In", "Se", "Se", "In", "Se", "In", "Se", "Se", "In", "Se", "In", "Se", "Se", "In", "Se", "In", "Se", "Pb", "Pb", "Pb", "Pb", "Pb", "Pb", "Pb", "Pb", "Pb", "Pb", "Pb", "Pb", "Pb", "Pb", "Pb", "Pb", "Pb", "Pb", "Pb", "Pb"], "positions_A": [[-14.594, 3.92, 23.181], [-14.6, 6.252, 21.977], [-14.595, 6.343, 19.438], [-12.571, 5.242, 17.817], [-14.579, 4.034, 16.465], [-10.575, 3.921, 23.182], [-10.572, 6.253, 21.977], [-10.546, 6.344, 19.437], [-8.521, 5.208, 17.796], [-10.566, 4.036, 16.463], [-12.585, 7.416, 23.199], [-12.585, 9.728, 21.951], [-12.569, 9.833, 19.418], [-10.574, 8.654, 17.778], [-12.572, 7.51, 16.353], [-6.552, 3.923, 23.19], [-6.543, 6.243, 21.957], [-6.514, 6.342, 19.421], [-4.498, 5.164, 17.779], [-6.531, 4.028, 16.388], [-8.548, 7.411, 23.191], [-8.56, 9.73, 21.958], [-8.555, 9.831, 19.422], [-6.553, 8.696, 17.795], [-8.546, 7.514, 16.388], [-0.009, -0.025, 13.498], [-5.017, -0.002, 13.504], [0.018, 3.493, 13.555], [-5.047, 3.493, 13.549], [-7.542, 1.711, 11.942], [-2.52, 5.189, 11.919], [-7.563, -1.776, 11.947], [-2.512, 1.71, 11.955], [-5.035, 0.0, 10.171], [0.0, 3.488, 10.171], [-5.035, 3.488, 10.171], [0.0, 0.0, 10.171], [-2.517, 5.232, 8.412], [-7.552, -1.744, 8.412], [-2.517, 1.744, 8.412], [-7.552, 1.744, 8.412], [0.0, 3.488, 6.948], [-5.035, 3.488, 6.948], [0.0, 0.0, 6.948], [-5.035, 0.0, 6.948]]}}, {"contact_thickness": "6 planes", "contact_strains": [0.0163, -0.0042], "area_A2": 70.25, "weight": 0.5, "values": {"electron_barrier_eV": -0.452, "hole_barrier_eV": 1.99, "work_function_of_slab_underside_eV": 3.774, "vacuum_level_change_on_adding_sheet_eV": 0.107, "rigid_work_of_separation_J_per_m2": 0.58, "spacing_between_outer_planes_A": 2.6}, "largest_force_eV_per_A": 0.012, "structure_from_learned_potential": {"cell_A": [[0.0, 6.976, 0.0], [-10.07, -3.488, 0.0], [0.0, 0.0, 31.972]], "symbols": ["Se", "In", "Se", "In", "Se", "Se", "In", "Se", "In", "Se", "Se", "In", "Se", "In", "Se", "Se", "In", "Se", "In", "Se", "Se", "In", "Se", "In", "Se", "Pb", "Pb", "Pb", "Pb", "Pb", "Pb", "Pb", "Pb", "Pb", "Pb", "Pb", "Pb", "Pb", "Pb", "Pb", "Pb", "Pb", "Pb", "Pb", "Pb", "Pb", "Pb", "Pb", "Pb"], "positions_A": [[-13.522, 4.074, 24.966], [-13.524, 6.397, 23.734], [-13.535, 6.4, 21.196], [-11.529, 5.25, 19.575], [-13.533, 4.071, 18.178], [-9.497, 4.068, 24.959], [-9.496, 6.399, 23.75], [-9.508, 6.407, 21.207], [-7.49, 5.291, 19.595], [-9.492, 4.079, 18.23], [-11.513, 7.562, 24.964], [-11.516, 9.886, 23.735], [-11.503, 9.889, 21.196], [-9.484, 8.706, 19.562], [-11.516, 7.563, 18.183], [-5.469, 4.067, 24.96], [-5.473, 6.4, 23.755], [-5.467, 6.408, 21.212], [-3.448, 5.255, 19.589], [-5.48, 4.081, 18.24], [-7.484, 7.564, 24.972], [-7.485, 9.883, 23.73], [-7.486, 9.897, 21.195], [-5.489, 8.705, 19.564], [-7.485, 7.562, 18.144], [0.017, 0.134, 15.283], [-5.011, 0.158, 15.408], [-0.03, 3.646, 15.39], [-5.049, 3.613, 15.281], [-7.554, 1.831, 13.834], [-2.543, 5.312, 13.862], [-7.545, -1.686, 13.87], [-2.498, 1.827, 13.856], [-5.035, 0.0, 11.825], [0.0, 3.488, 11.825], [-5.035, 3.488, 11.825], [0.0, 0.0, 11.825], [-2.517, 5.232, 10.341], [-7.552, -1.744, 10.341], [-2.517, 1.744, 10.341], [-7.552, 1.744, 10.341], [0.0, 3.488, 8.39], [-5.035, 3.488, 8.39], [0.0, 0.0, 8.39], [-5.035, 0.0, 8.39], [-7.552, -1.744, 7.0], [-2.517, 1.744, 7.0], [-7.552, 1.744, 7.0], [-2.517, 5.232, 7.0]]}, "structure_after_dft": {"cell_A": [[0.0, 6.976, 0.0], [-10.07, -3.488, 0.0], [0.0, 0.0, 31.972]], "symbols": ["Se", "In", "Se", "In", "Se", "Se", "In", "Se", "In", "Se", "Se", "In", "Se", "In", "Se", "Se", "In", "Se", "In", "Se", "Se", "In", "Se", "In", "Se", "Pb", "Pb", "Pb", "Pb", "Pb", "Pb", "Pb", "Pb", "Pb", "Pb", "Pb", "Pb", "Pb", "Pb", "Pb", "Pb", "Pb", "Pb", "Pb", "Pb", "Pb", "Pb", "Pb", "Pb"], "positions_A": [[-13.491, 5.269, 24.805], [-13.504, 7.6, 23.57], [-13.484, 7.417, 21.042], [-11.498, 6.248, 19.394], [-13.503, 5.098, 17.969], [-9.467, 5.271, 24.799], [-9.472, 7.608, 23.58], [-9.468, 7.404, 21.048], [-7.444, 6.292, 19.412], [-9.45, 5.086, 18.037], [-11.492, 8.758, 24.802], [-11.482, 11.089, 23.567], [-11.463, 10.901, 21.038], [-9.438, 9.702, 19.425], [-11.455, 8.585, 17.971], [-5.447, 5.272, 24.804], [-5.443, 7.609, 23.584], [-5.417, 7.402, 21.053], [-3.384, 6.258, 19.395], [-5.433, 5.087, 18.052], [-7.458, 8.761, 24.812], [-7.456, 11.087, 23.572], [-7.442, 10.919, 21.045], [-5.438, 9.701, 19.438], [-7.437, 8.593, 17.973], [-0.023, -0.045, 15.386], [-5.029, 0.037, 15.426], [0.042, 3.501, 15.408], [-5.04, 3.439, 15.382], [-7.559, 1.733, 13.955], [-2.621, 5.215, 14.014], [-7.531, -1.766, 14.042], [-2.411, 1.755, 14.001], [-5.035, 0.0, 11.981], [0.0, 3.488, 11.981], [-5.035, 3.488, 11.981], [0.0, 0.0, 11.981], [-2.517, 5.232, 10.561], [-7.552, -1.744, 10.561], [-2.517, 1.744, 10.561], [-7.552, 1.744, 10.561], [0.0, 3.488, 8.594], [-5.035, 3.488, 8.594], [0.0, 0.0, 8.594], [-5.035, 0.0, 8.594], [-7.552, -1.744, 7.247], [-2.517, 1.744, 7.247], [-7.552, 1.744, 7.247], [-2.517, 5.232, 7.247]]}}], "notes_on_the_results": {"known_limit": "For monolayer α-In₂Se₃ (octahedral In down) on Pb(110), the barriers depend on where in the sheet its HSE06 edges are lined up. If r²SCAN+rVV10's potential is read at the face that is away from the contact, in place of the innermost atoms, the electron barrier is about 0.30 eV higher, and the hole barrier as much lower, which is 20% of the sheet's gap. Which reading is the better is untested here, so that is an uncertainty, and not a correction. Both come from the same runs of our DFT code, and differ because the contact doesn't shift the potential evenly through the sheet.", "notes": ["the sheet is polar, so its ionisation energy and affinity are those of the side that faces the contact; on the free sheet's far side the vacuum level differs from that side's by −1.36 eV, in r²SCAN", "in the slab's own method the sheet's conduction edge lies at −0.62 eV from the Fermi level, so with 0.1 eV of smearing electrons enter that band and hold the Fermi level there; the electron barrier uses HSE06's edge with its spin–orbit shift, which lies at +0.13 eV from that one"]}, "run_times": ["starting structure from the learned potential PET-MAD, 2 runs (45 to 49 atoms): 43 to 48 s each on 16 vCPUs (AMD EPYC).", "r²SCAN+rVV10 relaxation in our DFT code, 2 runs (45 to 49 atoms): 391 to 842 s each on 16 vCPUs (AMD EPYC, Intel Xeon).", "r²SCAN+rVV10 single point in our DFT code, 2 runs (45 to 49 atoms): 108 to 233 s each on 16 vCPUs (AMD EPYC).", "r²SCAN+rVV10 single points on the whole and its two parts in our DFT code, 2 runs (45 to 49 atoms): 138 to 207 s each on 16 vCPUs (AMD EPYC, Intel Xeon)."]}